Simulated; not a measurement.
{"formula": "Li2CoMn(PO4)2", "space_group": "P2_1/m", "property": "magnetic ordering temperature, exchange couplings and magnons", "method": {"name": "r²SCAN+U (U = 2.3 eV on Co and 1.7 eV on Mn) fit to collinear orders' energies, with a classical Monte Carlo", "program": "The DFT code and UppASD 6.0.2", "known_error": "On oxides and fluorides with a U it was mostly too low, and came within a quarter of the measured ordering temperature for 7 of 9 in our first test but only 1 of 11 in a second, where it gave 0.1 to 2 times the measured one, and it was far too high for a ferromagnetic iodide."}, "notes": ["The couplings are from the energies of collinear orders, with the relaxed crystal held. 13 runs were made, in cells of up to 56 atoms. The k-meshes have 16 to 36 points.", "The magnons are from linear spin-wave theory without anisotropy.", "The Curie–Weiss temperature is much rougher than an ordering temperature, and can have the wrong sign where couplings compete.", "A coupling's neighbours are the number of such pairs that an atom of its first site has, on average.", "With a U the couplings and magnons may still be too strong. Classical spins order too low, which can hide that in the temperature.", "The remaining notes are on the crystal's structure and ground state.", "In our tests on oxides, the gap in r²SCAN with a U missed measured ones by 0.5 eV on average, and was about as often too wide as too narrow.", "r²SCAN+U can choose the wrong magnetic order, or give one to a crystal that really has none."], "structure": {"cell": {"a": 4.705, "b": 6.018, "c": 10.335, "beta": 90.03}, "sites": [["Li", "2a", 0, 0, 0], ["Li", "2d", 0.5, 0, 0.5], ["Co", "2e", 0.032, 0.25, 0.2787], ["Mn", "2e", 0.4787, 0.25, 0.7775], ["P", "2e", 0.5927, 0.25, 0.0954], ["P", "2e", 0.9199, 0.25, 0.5876], ["O", "2e", 0.2434, 0.25, 0.5909], ["O", "2e", 0.2684, 0.25, 0.1007], ["O", "2e", 0.7108, 0.25, 0.9563], ["O", "2e", 0.7938, 0.25, 0.4501], ["O", "4f", 0.2123, 0.5461, 0.3409], ["O", "4f", 0.271, 0.547, 0.8351]], "relaxed_in": "r²SCAN+U (U = 2.3 eV on Co and 1.7 eV on Mn)", "starting_structure": "a calculated one from the Materials Project"}, "values": {"neel_temperature_K": 35, "mean_field_temperature_K": 50, "curie_weiss_temperature_K": -46, "model_keeps_the_order": true, "magnon_bandwidth_meV": 8.8, "fastest_magnon_speed_km_per_s": 2.5, "slowest_magnon_speed_km_per_s": 1.6, "mean_spins_with_what_they_induce_μB": {"Co": 3.0, "Mn": 5.0}, "chief_couplings": [{"pair": "Co–Mn", "distance_Å": 3.83, "neighbours": 2, "spins": "opposed", "J_meV": -2.87}, {"pair": "Co–Mn", "distance_Å": 3.89, "neighbours": 2, "spins": "opposed", "J_meV": -2.55}, {"pair": "Co–Mn", "distance_Å": 5.57, "neighbours": 1, "spins": "parallel", "J_meV": -0.08}, {"pair": "Co–Co", "distance_Å": 5.48, "neighbours": 2, "spins": "opposed", "J_meV": -1.19}, {"pair": "Mn–Mn", "distance_Å": 5.5, "neighbours": 2, "spins": "opposed", "J_meV": -1.07}]}, "ground_state": {"method": "r²SCAN+U", "program": "dft", "energy_above_hull_meV_per_atom": 2, "magnetic_order": "antiferromagnetic"}, "notes_on_the_results": {"notes": ["They are fitted to E = −Σ J e·e over pairs of unit vectors, so a positive J favours parallel spins. There are 7 couplings, out to 5.6 Å, which take in those of longer bonds. Of the couplings, 2 are too small to tell from none, and taken as none. The fit misses the energies by 0.06 meV per spin, where those energies span 13 meV per spin.", "All of one atom's couplings add up to: Co +13.1, Mn +12.9 meV. In such a sum each counts as positive where it favours this order. In the model, parallel spins lie 13 meV per spin above this order, with the structure held.", "In the model this order is stable against every small turn, so no spiral, canting or other order lies lower.", "With the same couplings, quantum spins that all had one S would have mean-field and Curie–Weiss temperatures (S + 1)/S times as large as these classical ones. But the model's moments differ in size, and if the real spins do too, no such factor holds."]}, "run_times": {"this_property": ["r²SCAN+U single point, 13 runs (spin-polarised): from 7 s (28 atoms, 36 k-points) to 42 s (56 atoms, 18 k-points) on 16 vCPUs, summing to 4.5 min.", "UppASD, classical Heisenberg Monte Carlo temperature scan with the model's ground state and spin waves (4 spins and 14 couplings per cell, supercells of some thousands of spins): 19 s on 16 vCPUs (AMD EPYC).", "Together these used 76 vCPU-minutes."]}}